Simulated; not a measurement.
{"material": "amorphous Ga₀.₆Zr₀.₄O₁.₇ on Si₃Ge", "family": "amorphous insulators on silicon, germanium and other cubic channels", "design": {"channel": "Si3Ge", "host": "Ga", "guest": "Zr", "share": 0.4, "nitrogen": 0}, "what": "one periodic stack of amorphous Ga₀.₆Zr₀.₄O₁.₇ and Si₃Ge(001), with two interfaces", "formula": "Ga28Zr19Ge24O96Si64", "method": "A stack is periodic, with two abrupt interfaces on Si₃Ge(001), and has no native oxide, interlayer, hydrogen or fixed charge. The insulator has just enough extra anions to take the electrons of the faces' cut bonds. The channel is an unstrained, ordered cell of eight atoms, and not a random alloy. The insulator was melted and quenched between the faces by the learned potential PET-MAD, with every mass set to 25 u, under restraints that keep the channel whole, its back bonds free of anions, the anions apart and the film unpolarised. Then r²SCAN relaxed it for up to about eight steps at one k-point, with the channel's inner planes held, and lined up the two sides by the potentials at their atoms. The insulator's edges are medians over 6 cells of the glass alone, which PET-MAD quenched and r²SCAN relaxed. They are from PBE0 with 1/ε∞ of exact exchange, in one snapshot of PET-MAD's zero-point and 300 K vibrations. The channel's edges are HSE06's at r²SCAN's lattice, with the valence edge raised as spin–orbit coupling raises r²SCAN's. The code is our DFT code, but for the channel's lattice and spin–orbit shift and the glass's ε∞, which are VASP's.", "check_against_measurements": {"summary": "This method failed its check, against internal photoemission from one group on 12 channels and photoemission from seven groups on silicon. Between channels, a change in the insulator's conduction edge over the channel's valence edge was 0.68 eV off (root mean square), where 0.5 was allowed and predicting no change gives 0.70. A change of insulator was 0.69 eV off for electrons, against 0.64, and 0.87 for holes, against 0.92. Without silica, both were about twice as far off as predicting no change. Against internal photoemission, the conduction edges of insulators other than silica lay 0.5 eV too low on silicon, on average, and 0.5 eV too high on germanium. Barriers for holes were 0.7 eV too high on average, and Al₂O₃'s and HfO₂'s on silicon 0.9 to 2.3 eV too high. Nine of the alloy channels weren't compared, SiGe among them. The channel's gap, which the barrier for electrons subtracts, is unchecked, as are the density, the permittivity and the bonds.", "properties": {}}, "caveats": ["The potential feels no long-range field, and it sets where the ions near the interface end up, and so the interface's dipole. Melting eight pairs again in r²SCAN moved their mean barriers by up to 0.7 eV, and the standard errors leave that out.", "A stack has a gap if r²SCAN gives it over 0.3 eV at its one k-point. The others are averaged in, and the mean is unsound if they are the majority.", "By our own rule, a cell is partly crystallised if its cations' strongest Bragg peak is over half a perfect crystal's. Glassy ones have 0.15 to 0.4 of it, and some lie between.", "The hybrid's gaps of these glasses can miss those of real films by about 2 eV either way. Silica's is 9.9 eV against a measured 8.9 (Afanas'ev and Stesmans, 2000)."], "this_stack": {"electron_barrier_ev": 0.848, "hole_barrier_ev": 3.524, "r2scan_gap_at_one_k_point_ev": 1.013}, "mean_of_all_stacks": {"electron_barrier_ev": 0.639, "hole_barrier_ev": 3.735, "percent_with_a_gap": 90.0}, "partly_crystallised": false, "strongest_bragg_peak_of_the_cations": 0.263, "mean_atom_of_the_channel_faces": {"bonds_to_insulator_anions": 2.0, "bonds_to_insulator_cations": 0.0, "bonds_along_the_face": 0.0, "share_with_under_four_bonds": 0.0}, "largest_force_left_ev_angstrom": 0.059, "quench_ps": 13.8, "structure_from_learned_potential": {"lattice_angstrom": [[10.99, 0.0, 0.0], [0.0, 10.99, 0.0], [0.0, 0.0, 31.314]], "sites_fractional": [["Si", 0.035, 0.0221, 0.4376], ["Si", 0.2293, 0.2329, 0.4468], ["Si", 0.9788, 0.4936, 0.4388], ["Si", 0.2818, 0.786, 0.4427], ["Si", 0.4915, 0.9785, 0.4397], ["Si", 0.7748, 0.2903, 0.442], ["Si", 0.5258, 0.5288, 0.4388], ["Si", 0.7429, 0.7184, 0.4403], ["Ge", 0.1268, 0.3759, 0.4], ["Si", 0.3796, 0.13, 0.4007], ["Ge", 0.1406, 0.8833, 0.393], ["Si", 0.3815, 0.6369, 0.398], ["Ge", 0.6287, 0.3815, 0.3956], ["Si", 0.8799, 0.1337, 0.4006], ["Ge", 0.632, 0.8681, 0.3973], ["Si", 0.8779, 0.6255, 0.3917], ["Si", 0.0015, 0.2519, 0.3529], ["Ge", 0.2618, 0.0117, 0.3497], ["Si", 0.0056, 0.755, 0.3514], ["Ge", 0.2539, 0.5045, 0.3542], ["Si", 0.5011, 0.2514, 0.3536], ["Ge", 0.7557, 0.0051, 0.354], ["Si", 0.5025, 0.7522, 0.351], ["Ge", 0.7518, 0.5024, 0.3486], ["Si", 0.1236, 0.1264, 0.3071], ["Si", 0.3764, 0.3736, 0.3071], ["Si", 0.1236, 0.6264, 0.3071], ["Si", 0.3764, 0.8736, 0.3071], ["Si", 0.6236, 0.1264, 0.3071], ["Si", 0.8764, 0.3736, 0.3071], ["Si", 0.6236, 0.6264, 0.3071], ["Si", 0.8764, 0.8736, 0.3071], ["Si", 0.9986, 0.0014, 0.2642], ["Si", 0.2514, 0.2486, 0.2642], ["Si", 0.9986, 0.5014, 0.2642], ["Si", 0.2514, 0.7486, 0.2642], ["Si", 0.4986, 0.0014, 0.2642], ["Si", 0.7514, 0.2486, 0.2642], ["Si", 0.4986, 0.5014, 0.2642], ["Si", 0.7514, 0.7486, 0.2642], ["Ge", 0.1236, 0.3736, 0.2203], ["Si", 0.3764, 0.1264, 0.2203], ["Ge", 0.1236, 0.8736, 0.2203], ["Si", 0.3764, 0.6264, 0.2203], ["Ge", 0.6236, 0.3736, 0.2203], ["Si", 0.8764, 0.1264, 0.2203], ["Ge", 0.6236, 0.8736, 0.2203], ["Si", 0.8764, 0.6264, 0.2203], ["Si", 0.9986, 0.2486, 0.1755], ["Ge", 0.2514, 0.0014, 0.1755], ["Si", 0.9986, 0.7486, 0.1755], ["Ge", 0.2514, 0.5014, 0.1755], ["Si", 0.4986, 0.2486, 0.1755], ["Ge", 0.7514, 0.0014, 0.1755], ["Si", 0.4986, 0.7486, 0.1755], ["Ge", 0.7514, 0.5014, 0.1755], ["Si", 0.1236, 0.1264, 0.1316], ["Si", 0.3764, 0.3736, 0.1316], ["Si", 0.1236, 0.6264, 0.1316], ["Si", 0.3764, 0.8736, 0.1316], ["Si", 0.6236, 0.1264, 0.1316], ["Si", 0.8764, 0.3736, 0.1316], ["Si", 0.6236, 0.6264, 0.1316], ["Si", 0.8764, 0.8736, 0.1316], ["Si", 0.0025, 0.998, 0.0879], ["Si", 0.2522, 0.248, 0.0864], ["Si", 0.001, 0.4987, 0.0874], ["Si", 0.2519, 0.7484, 0.0897], ["Si", 0.5045, 0.9959, 0.0863], ["Si", 0.7549, 0.243, 0.0912], ["Si", 0.4996, 0.4992, 0.0893], ["Si", 0.755, 0.745, 0.0863], ["Ge", 0.1128, 0.361, 0.0416], ["Si", 0.386, 0.1298, 0.0428], ["Ge", 0.1228, 0.8644, 0.0443], ["Si", 0.3755, 0.6237, 0.0468], ["Ge", 0.6254, 0.3649, 0.05], ["Si", 0.8784, 0.125, 0.0463], ["Ge", 0.6222, 0.8551, 0.0397], ["Si", 0.8858, 0.6266, 0.0415], ["Si", 0.9627, 0.2605, 0.9957], ["Ge", 0.2744, 0.9775, 0.0042], ["Si", 0.0318, 0.724, 0.9946], ["Ge", 0.2356, 0.5094, 0.0037], ["Si", 0.539, 0.2291, 0.9996], ["Ge", 0.7434, 0.0074, 0.0018], ["Si", 0.4702, 0.7489, 0.995], ["Ge", 0.7608, 0.4773, 0.0055], ["O", 0.9069, 0.2719, 0.8813], ["Ga", 0.6931, 0.0193, 0.5129], ["Zr", 0.111, 0.6881, 0.8389], ["Zr", 0.0231, 0.7563, 0.4965], ["O", 0.2191, 0.2438, 0.9165], ["O", 0.3848, 0.8146, 0.6575], ["O", 0.6554, 0.2602, 0.8513], ["Ga", 0.7833, 0.7456, 0.5447], ["Ga", 0.8451, 0.4777, 0.5815], ["O", 0.4776, 0.8413, 0.8604], ["O", 0.4296, 0.5434, 0.6343], ["O", 0.7519, 0.8086, 0.6037], ["O", 0.7014, 0.2593, 0.4852], ["O", 0.6086, 0.6856, 0.682], ["Ga", 0.563, 0.2348, 0.8982], ["Zr", 0.2038, 0.868, 0.7441], ["Ga", 0.2985, 0.5716, 0.5943], ["O", 0.6599, 0.5242, 0.9652], ["O", 0.7983, 0.9759, 0.9504], ["Ga", 0.4099, 0.3834, 0.5237], ["O", 0.0267, 0.2696, 0.5615], ["O", 0.2644, 0.288, 0.4948], ["Zr", 0.7619, 0.0375, 0.7568], ["O", 0.5905, 0.0096, 0.6428], ["O", 0.5172, 0.265, 0.6265], ["O", 0.9827, 0.7989, 0.9544], ["O", 0.8271, 0.7575, 0.4815], ["O", 0.5968, 0.9343, 0.7332], ["Zr", 0.9461, 0.4892, 0.7508], ["Ga", 0.2446, 0.4721, 0.7003], ["O", 0.4143, 0.2533, 0.8671], ["Zr", 0.8351, 0.2804, 0.8269], ["O", 0.4883, 0.2359, 0.5369], ["Ga", 0.3496, 0.639, 0.7771], ["O", 0.1213, 0.4331, 0.7379], ["Zr", 0.4646, 0.1173, 0.588], ["Ga", 0.5029, 0.4933, 0.951], ["O", 0.46, 0.1441, 0.7249], ["O", 0.0872, 0.1902, 0.7586], ["O", 0.3948, 0.8756, 0.4611], ["O", 0.7429, 0.8885, 0.8673], ["O", 0.4047, 0.7041, 0.5701], ["O", 0.4586, 0.6047, 0.8182], ["O", 0.0127, 0.0244, 0.8796], ["Ga", 0.3087, 0.3831, 0.8994], ["O", 0.9419, 0.6592, 0.7877], ["O", 0.8654, 0.3667, 0.9832], ["Ga", 0.3793, 0.9374, 0.8169], ["O", 0.0087, 0.9225, 0.4741], ["O", 0.1588, 0.9486, 0.6099], ["O", 0.8812, 0.3343, 0.7173], ["Zr", 0.4976, 0.2368, 0.8014], ["Zr", 0.2539, 0.1641, 0.7298], ["Ga", 0.4455, 0.6652, 0.6748], ["Ga", 0.6182, 0.5362, 0.8029], ["O", 0.4544, 0.4836, 0.8947], ["O", 0.8524, 0.0873, 0.708], ["Zr", 0.1638, 0.3618, 0.807], ["O", 0.3845, 0.8652, 0.9886], ["O", 0.7956, 0.8237, 0.697], ["Ga", 0.6586, 0.7779, 0.7288], ["O", 0.12, 0.2048, 0.8407], ["O", 0.6459, 0.0725, 0.5676], ["O", 0.9798, 0.7865, 0.6476], ["Ga", 0.0496, 0.198, 0.8994], ["O", 0.8855, 0.1135, 0.8029], ["O", 0.957, 0.8025, 0.5545], ["O", 0.6694, 0.682, 0.7748], ["O", 0.2782, 0.9872, 0.7041], ["O", 0.3202, 0.3229, 0.694], ["O", 0.8888, 0.0359, 0.6044], ["Zr", 0.4655, 0.9767, 0.6875], ["O", 0.8805, 0.39, 0.4549], ["O", 0.1988, 0.5888, 0.7945], ["O", 0.2693, 0.1776, 0.5812], ["O", 0.4047, 0.94, 0.5702], ["O", 0.5613, 0.4404, 0.559], ["O", 0.6924, 0.6027, 0.8512], ["Ga", 0.2029, 0.1035, 0.6296], ["O", 0.3624, 0.59, 0.7201], ["O", 0.9449, 0.7471, 0.868], ["O", 0.1184, 0.1688, 0.6755], ["O", 0.2698, 0.9939, 0.8584], ["Ga", 0.0797, 0.6503, 0.6381], ["O", 0.3694, 0.0903, 0.6449], ["O", 0.2574, 0.6976, 0.8771], ["Zr", 0.0796, 0.0447, 0.8119], ["O", 0.4779, 0.6777, 0.9486], ["O", 0.7875, 0.3128, 0.5724], ["O", 0.1946, 0.5327, 0.6489], ["Ga", 0.7262, 0.9776, 0.6102], ["O", 0.6061, 0.3747, 0.6914], ["Ga", 0.9953, 0.8984, 0.6027], ["Ga", 0.8944, 0.1704, 0.5597], ["Ga", 0.9796, 0.1938, 0.711], ["Ga", 0.4889, 0.8174, 0.5415], ["O", 0.2006, 0.4442, 0.8611], ["Ga", 0.476, 0.2681, 0.6851], ["Zr", 0.9428, 0.7862, 0.7348], ["O", 0.244, 0.0206, 0.952], ["O", 0.522, 0.2993, 0.9523], ["Zr", 0.8064, 0.6814, 0.6508], ["O", 0.3644, 0.8115, 0.7742], ["O", 0.981, 0.3969, 0.8074], ["O", 0.4535, 0.4682, 0.4777], ["O", 0.6464, 0.8453, 0.5273], ["O", 0.6351, 0.1241, 0.9891], ["O", 0.6758, 0.2024, 0.7676], ["O", 0.7688, 0.4429, 0.7797], ["Ga", 0.2995, 0.8361, 0.6028], ["O", 0.5213, 0.0411, 0.8171], ["O", 0.8474, 0.0726, 0.5158], ["Zr", 0.4296, 0.6695, 0.8786], ["O", 0.6332, 0.6244, 0.4554], ["O", 0.1287, 0.1258, 0.4572], ["O", 0.8176, 0.8707, 0.7799], ["O", 0.331, 0.4538, 0.9611], ["O", 0.205, 0.7535, 0.4854], ["O", 0.1327, 0.6222, 0.9811], ["O", 0.1161, 0.7316, 0.7174], ["O", 0.1894, 0.7058, 0.5959], ["Zr", 0.7933, 0.7341, 0.8275], ["Ga", 0.7107, 0.3432, 0.7355], ["O", 0.256, 0.034, 0.7813], ["O", 0.0218, 0.5788, 0.478], ["Zr", 0.5754, 0.4398, 0.6227], ["O", 0.1305, 0.8441, 0.8113], ["O", 0.0106, 0.1814, 0.9571], ["O", 0.5252, 0.0684, 0.9071], ["O", 0.0363, 0.9479, 0.7485], ["O", 0.283, 0.4347, 0.5599], ["Zr", 0.9057, 0.9011, 0.9075], ["Ga", 0.1836, 0.2867, 0.5487], ["Zr", 0.3263, 0.0959, 0.9034], ["O", 0.5405, 0.399, 0.7822], ["Ga", 0.5922, 0.9634, 0.8664], ["O", 0.7321, 0.5202, 0.6276], ["O", 0.8943, 0.611, 0.7046], ["O", 0.318, 0.2738, 0.782], ["Ga", 0.6486, 0.3067, 0.5365], ["O", 0.7935, 0.5823, 0.5416], ["O", 0.9454, 0.5713, 0.616], ["O", 0.5633, 0.0394, 0.4789]]}, "structure_after_r2scan": {"lattice_angstrom": [[10.99, 0.0, 0.0], [0.0, 10.99, 0.0], [0.0, 0.0, 31.314]], "sites_fractional": [["Si", 0.0263, 0.0184, 0.4359], ["Si", 0.2201, 0.2273, 0.4446], ["Si", 0.9699, 0.491, 0.4385], ["Si", 0.273, 0.7816, 0.4427], ["Si", 0.4842, 0.9769, 0.4386], ["Si", 0.7671, 0.2867, 0.442], ["Si", 0.5187, 0.5254, 0.4373], ["Si", 0.7333, 0.7161, 0.4385], ["Ge", 0.121, 0.3758, 0.4001], ["Si", 0.3726, 0.1271, 0.4003], ["Ge", 0.1367, 0.8827, 0.3925], ["Si", 0.3755, 0.6353, 0.398], ["Ge", 0.6236, 0.3784, 0.3954], ["Si", 0.873, 0.1321, 0.4008], ["Ge", 0.6257, 0.8674, 0.3968], ["Si", 0.8727, 0.6242, 0.3917], ["Si", 0.9979, 0.2496, 0.3529], ["Ge", 0.2593, 0.0092, 0.3488], ["Si", 0.003, 0.7516, 0.3512], ["Ge", 0.2506, 0.5024, 0.3536], ["Si", 0.4984, 0.2482, 0.3529], ["Ge", 0.7527, 0.0037, 0.3533], ["Si", 0.4984, 0.7494, 0.3507], ["Ge", 0.7486, 0.4996, 0.3483], ["Si", 0.1236, 0.1264, 0.3071], ["Si", 0.3764, 0.3736, 0.3071], ["Si", 0.1236, 0.6264, 0.3071], ["Si", 0.3764, 0.8736, 0.3071], ["Si", 0.6236, 0.1264, 0.3071], ["Si", 0.8764, 0.3736, 0.3071], ["Si", 0.6236, 0.6264, 0.3071], ["Si", 0.8764, 0.8736, 0.3071], ["Si", 0.9986, 0.0014, 0.2642], ["Si", 0.2514, 0.2486, 0.2642], ["Si", 0.9986, 0.5014, 0.2642], ["Si", 0.2514, 0.7486, 0.2642], ["Si", 0.4986, 0.0014, 0.2642], ["Si", 0.7514, 0.2486, 0.2642], ["Si", 0.4986, 0.5014, 0.2642], ["Si", 0.7514, 0.7486, 0.2642], ["Ge", 0.1236, 0.3736, 0.2203], ["Si", 0.3764, 0.1264, 0.2203], ["Ge", 0.1236, 0.8736, 0.2203], ["Si", 0.3764, 0.6264, 0.2203], ["Ge", 0.6236, 0.3736, 0.2203], ["Si", 0.8764, 0.1264, 0.2203], ["Ge", 0.6236, 0.8736, 0.2203], ["Si", 0.8764, 0.6264, 0.2203], ["Si", 0.9986, 0.2486, 0.1755], ["Ge", 0.2514, 0.0014, 0.1755], ["Si", 0.9986, 0.7486, 0.1755], ["Ge", 0.2514, 0.5014, 0.1755], ["Si", 0.4986, 0.2486, 0.1755], ["Ge", 0.7514, 0.0014, 0.1755], ["Si", 0.4986, 0.7486, 0.1755], ["Ge", 0.7514, 0.5014, 0.1755], ["Si", 0.1236, 0.1264, 0.1316], ["Si", 0.3764, 0.3736, 0.1316], ["Si", 0.1236, 0.6264, 0.1316], ["Si", 0.3764, 0.8736, 0.1316], ["Si", 0.6236, 0.1264, 0.1316], ["Si", 0.8764, 0.3736, 0.1316], ["Si", 0.6236, 0.6264, 0.1316], ["Si", 0.8764, 0.8736, 0.1316], ["Si", 0.0006, 0.9992, 0.088], ["Si", 0.2507, 0.2495, 0.0865], ["Si", 0.9994, 0.4992, 0.087], ["Si", 0.2493, 0.7509, 0.0896], ["Si", 0.5033, 0.9968, 0.0867], ["Si", 0.752, 0.2449, 0.0911], ["Si", 0.4974, 0.5015, 0.0893], ["Si", 0.7526, 0.7467, 0.086], ["Ge", 0.1126, 0.3625, 0.0408], ["Si", 0.3836, 0.1296, 0.0432], ["Ge", 0.1198, 0.8671, 0.0434], ["Si", 0.3728, 0.6263, 0.0463], ["Ge", 0.6217, 0.3679, 0.0494], ["Si", 0.8751, 0.1258, 0.0463], ["Ge", 0.6186, 0.8587, 0.0391], ["Si", 0.8801, 0.6258, 0.0409], ["Si", 0.9593, 0.2623, 0.997], ["Ge", 0.2712, 0.9807, 0.0042], ["Si", 0.0263, 0.7244, 0.9956], ["Ge", 0.2313, 0.5143, 0.0036], ["Si", 0.5345, 0.2303, 0.0002], ["Ge", 0.7378, 0.0128, 0.0021], ["Si", 0.4639, 0.7554, 0.9953], ["Ge", 0.7562, 0.4769, 0.0038], ["O", 0.895, 0.2749, 0.8832], ["Ga", 0.6789, 0.0175, 0.5126], ["Zr", 0.1065, 0.6956, 0.8422], ["Zr", 0.0083, 0.754, 0.4961], ["O", 0.2074, 0.2585, 0.9118], ["O", 0.3663, 0.815, 0.6504], ["O", 0.6454, 0.2752, 0.8513], ["Ga", 0.7587, 0.7466, 0.5421], ["Ga", 0.8198, 0.4771, 0.58], ["O", 0.481, 0.8455, 0.8592], ["O", 0.4058, 0.5523, 0.6271], ["O", 0.7329, 0.8089, 0.6011], ["O", 0.69, 0.2581, 0.4848], ["O", 0.5856, 0.6863, 0.6793], ["Ga", 0.5586, 0.2456, 0.8991], ["Zr", 0.1847, 0.8537, 0.7544], ["Ga", 0.2965, 0.5839, 0.5804], ["O", 0.6556, 0.5146, 0.9616], ["O", 0.789, 0.9738, 0.9505], ["Ga", 0.3981, 0.3738, 0.5202], ["O", 0.0167, 0.2582, 0.5595], ["O", 0.2544, 0.2821, 0.4929], ["Zr", 0.729, 0.0428, 0.7584], ["O", 0.5616, 0.009, 0.6384], ["O", 0.4858, 0.2658, 0.6279], ["O", 0.9778, 0.7976, 0.9544], ["O", 0.8123, 0.7566, 0.4807], ["O", 0.5813, 0.9377, 0.7286], ["Zr", 0.9281, 0.498, 0.751], ["Ga", 0.2262, 0.4775, 0.7037], ["O", 0.4091, 0.2655, 0.8677], ["Zr", 0.8241, 0.2864, 0.8292], ["O", 0.4709, 0.2278, 0.5363], ["Ga", 0.3598, 0.6588, 0.7749], ["O", 0.1123, 0.4519, 0.7464], ["Zr", 0.4444, 0.1139, 0.5889], ["Ga", 0.4943, 0.4973, 0.9508], ["O", 0.4362, 0.1388, 0.7212], ["O", 0.0691, 0.1947, 0.7579], ["O", 0.3933, 0.8677, 0.4655], ["O", 0.7394, 0.8939, 0.8661], ["O", 0.3843, 0.7139, 0.5575], ["O", 0.4488, 0.6144, 0.8197], ["O", 0.0, 0.0275, 0.8808], ["Ga", 0.2989, 0.3977, 0.8951], ["O", 0.9275, 0.6687, 0.784], ["O", 0.8638, 0.368, 0.9825], ["Ga", 0.3829, 0.9483, 0.8163], ["O", 0.9967, 0.9188, 0.4722], ["O", 0.1363, 0.9479, 0.6049], ["O", 0.87, 0.3369, 0.7157], ["Zr", 0.4839, 0.2485, 0.8029], ["Zr", 0.2371, 0.1488, 0.7303], ["Ga", 0.4223, 0.6674, 0.6701], ["Ga", 0.607, 0.5419, 0.8018], ["O", 0.4483, 0.4936, 0.8936], ["O", 0.8306, 0.0865, 0.7111], ["Zr", 0.1451, 0.3501, 0.8051], ["O", 0.3782, 0.8696, 0.9843], ["O", 0.7742, 0.8226, 0.6917], ["Ga", 0.6407, 0.7802, 0.7258], ["O", 0.0971, 0.2049, 0.8405], ["O", 0.6311, 0.0816, 0.5663], ["O", 0.9615, 0.7821, 0.6451], ["Ga", 0.0381, 0.1988, 0.9009], ["O", 0.8607, 0.1175, 0.8042], ["O", 0.9378, 0.801, 0.5529], ["O", 0.6505, 0.6868, 0.7726], ["O", 0.2608, 0.9705, 0.7089], ["O", 0.2965, 0.3251, 0.6974], ["O", 0.8679, 0.0334, 0.6039], ["Zr", 0.4386, 0.9691, 0.6862], ["O", 0.8732, 0.3861, 0.4546], ["O", 0.1969, 0.6674, 0.7875], ["O", 0.2537, 0.1819, 0.5819], ["O", 0.3803, 0.9466, 0.5639], ["O", 0.5487, 0.4285, 0.5592], ["O", 0.6895, 0.6057, 0.8483], ["Ga", 0.1781, 0.1013, 0.6274], ["O", 0.3513, 0.5974, 0.7189], ["O", 0.9338, 0.7472, 0.8668], ["O", 0.0986, 0.1568, 0.6759], ["O", 0.2907, 0.0044, 0.8613], ["Ga", 0.0631, 0.6449, 0.6357], ["O", 0.3401, 0.0757, 0.6436], ["O", 0.2513, 0.7057, 0.8795], ["Zr", 0.05, 0.0453, 0.8122], ["O", 0.4786, 0.6827, 0.9491], ["O", 0.7766, 0.3091, 0.5711], ["O", 0.1622, 0.5286, 0.6547], ["Ga", 0.7029, 0.9767, 0.6088], ["O", 0.5857, 0.3768, 0.6908], ["Ga", 0.9728, 0.8957, 0.6009], ["Ga", 0.8803, 0.1666, 0.5589], ["Ga", 0.9603, 0.1908, 0.7109], ["Ga", 0.4557, 0.835, 0.5267], ["O", 0.1987, 0.4608, 0.8519], ["Ga", 0.4524, 0.2731, 0.6869], ["Zr", 0.9243, 0.7942, 0.7292], ["O", 0.2354, 0.0361, 0.9534], ["O", 0.5069, 0.3005, 0.9529], ["Zr", 0.7868, 0.6779, 0.6478], ["O", 0.3733, 0.8311, 0.772], ["O", 0.9626, 0.4028, 0.8078], ["O", 0.4472, 0.4642, 0.4764], ["O", 0.6243, 0.8501, 0.5244], ["O", 0.6348, 0.1319, 0.9864], ["O", 0.6519, 0.2141, 0.7651], ["O", 0.751, 0.4493, 0.7761], ["Ga", 0.2802, 0.8394, 0.5973], ["O", 0.5284, 0.0479, 0.8148], ["O", 0.834, 0.068, 0.5153], ["Zr", 0.4251, 0.6802, 0.8803], ["O", 0.625, 0.6218, 0.4537], ["O", 0.1208, 0.1206, 0.456], ["O", 0.7926, 0.8745, 0.7759], ["O", 0.3212, 0.4644, 0.9582], ["O", 0.1928, 0.7505, 0.4846], ["O", 0.1265, 0.6233, 0.9805], ["O", 0.0948, 0.7475, 0.7143], ["O", 0.1771, 0.699, 0.5938], ["Zr", 0.7839, 0.7412, 0.825], ["Ga", 0.7007, 0.3461, 0.7319], ["O", 0.2325, 0.0333, 0.784], ["O", 0.0104, 0.5755, 0.4784], ["Zr", 0.5496, 0.4395, 0.6221], ["O", 0.111, 0.8627, 0.8206], ["O", 0.0072, 0.182, 0.9582], ["O", 0.5235, 0.079, 0.9058], ["O", 0.0183, 0.9453, 0.7529], ["O", 0.2706, 0.4358, 0.5547], ["Zr", 0.8977, 0.8992, 0.9087], ["Ga", 0.1717, 0.2853, 0.5467], ["Zr", 0.3249, 0.1105, 0.9066], ["O", 0.516, 0.4104, 0.7842], ["Ga", 0.5905, 0.971, 0.8668], ["O", 0.7101, 0.5146, 0.627], ["O", 0.875, 0.6115, 0.7025], ["O", 0.3032, 0.2645, 0.7831], ["Ga", 0.634, 0.2908, 0.5375], ["O", 0.7652, 0.5832, 0.5412], ["O", 0.9246, 0.5712, 0.6128], ["O", 0.5519, 0.0434, 0.4775]]}, "definitions": "The barrier for holes is the channel's valence edge less the insulator's, and that for electrons is the insulator's conduction edge less the channel's. By our own rule, the glass's valence edge passes over one filled level for every 20 anions, which in oxides usually puts it 0.2 to 0.7 eV under the highest, and with nitrogen can put it further. Its conduction edge passes over up to as many empty levels that are spread over fewer than ten atoms.", "run_times": ["r²SCAN and HSE06 on the channel's crystal in our DFT code (8 atoms): 120 s on 16 vCPUs (Intel Xeon).", "melt, quench and vibrations of the glass with PET-MAD, 6 runs (108 atoms): 845 to 2,530 s each on 4 vCPUs (AMD EPYC, Intel Xeon).", "r²SCAN relaxation of the glass in our DFT code, 6 runs (108 atoms): 100 to 278 s each on 16 vCPUs (AMD EPYC, Intel Xeon).", "levels of the glass in our DFT code, once with HSE06 and twice with dielectric-dependent PBE0, 6 runs (108 atoms): 224 to 487 s each on 16 vCPUs (AMD EPYC, Intel Xeon).", "melt and quench of the insulator on the channel with PET-MAD, 10 runs (231 atoms): 734 to 1,105 s each on 16 vCPUs (AMD EPYC, Intel Xeon).", "r²SCAN relaxation of the stack in our DFT code, 10 runs (231 atoms): 172 to 431 s each on 16 vCPUs (Intel Xeon)."]}